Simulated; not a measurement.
{"formula": "Sr4Ca4Co5Fe3O24", "space_group": "P1", "property": "relaxed structure and formation energy", "method": {"name": "r²SCAN+U (U = 2.3 eV on Co and 2.5 eV on Fe)", "program": "dft", "known_error": "On oxides and halides with a U in our tests, it missed measured formation enthalpies by 0.03 eV per atom and volumes by 1% on average. Its competing phases and elements may have used any of our builds. Put on one zero, their energies agreed within 0.13 meV per atom in nine of ten, but about one magnetic run in fifty ended in another state."}, "notes": ["DFT took every step of the relaxation. No distortion of lower symmetry was looked for, except any that an order of spins or orbitals brings, so the crystal may be unstable against one.", "The hull is built from a list of measured and predicted phases of these elements, in the same method. Most of those were relaxed by a learned potential and then loosely by DFT, which in a few left the potential's cell as it was.", "The energies of the metals with a U, and of O₂, F₂ and Cl₂, each have a shift that is fitted to measured formation enthalpies.", "The states at the Fermi level are averaged over about 0.1 eV.", "A label such as Sr1 counts that element's sites, in the structure's order.", "The formation energy is relative to fcc Sr (ferromagnetic in r²SCAN, unlike the real metal; the moments lower that metal by about 8 meV per Sr atom), fcc Ca, Co's fitted energy, Fe's fitted energy and O₂'s fitted energy.", "r²SCAN+U can choose the wrong magnetic order, or give one to a crystal that really has none."], "caution": "Some of these results are doubtful; see the notes after them.", "values": {"formation_energy_eV_per_atom": -2.007, "energy_above_hull_meV_per_atom": 73, "band_gap_eV": 0.0, "states_at_fermi_level_per_eV_per_atom": 0.1, "unenhanced_sommerfeld_coefficient_mJ_per_K2_per_mol_of_atoms": 0.24, "density_g_per_cm3": 5.09, "volume_Å3_per_atom": 11.07, "magnetic_order": "ferromagnetic", "kind_of_order_is_decided_in_this_method": true, "net_moment_μB_per_formula_unit": 27.0, "dimensions_of_bonding": 3, "is_polar": true, "nearest_neighbours_Å": {"Co–O": 1.77, "Fe–O": 1.85, "Ca–O": 2.33, "Sr–O": 2.47}, "neighbours": {"Sr1, Sr2 and Sr4": "12 O at 2.48 to 3.06 Å [distorted SrO₁₂ cuboctahedron]", "Sr3": "12 O (10 at 2.47 to 2.75 and 2 at 3.09 to 3.10 Å) [distorted SrO₁₂ cuboctahedron]", "Ca1": "10 O at 2.37 to 2.83 Å [2 more O at 3.12 to 3.18 Å]", "Ca2": "12 O at 2.33 to 2.93 Å [CaO₁₂ cuboctahedron]", "Ca3": "11 O at 2.38 to 2.94 Å [1 more O at 3.08 Å]", "Ca4": "10 O at 2.34 to 2.88 Å [2 more O at 3.03 to 3.04 Å]", "Co1, Co3 and Co5": "6 O at 1.77 to 2.07 Å [CoO₆ octahedron, uneven bonds, angles 86 to 95°]", "Co2 and Co4": "6 O at 1.78 to 2.01 Å [CoO₆ octahedron, uneven bonds, angles 86 to 92°]", "Fe1 and Fe3": "6 O at 1.86 to 1.95 Å [FeO₆ octahedron]", "Fe2": "6 O at 1.85 to 2.05 Å [FeO₆ octahedron, uneven bonds]", "O1 and O23": "2 Co at 1.81 to 2.03 Å (159 to 170° apart), 1 Ca at 2.34 to 2.52 Å and 3 Sr at 2.59 to 3.05 Å", "O2": "1 Co at 1.80 Å, 1 Fe at 2.05 Å (Co–O–Fe 167°), 3 Sr (1 at 2.56, 1 at 2.67 and 1 at 2.81 Å) and 1 Ca at 2.88 Å", "O3, O7, O10 and O18": "2 Co (1 at 1.77 to 1.79 and 1 at 2.03 to 2.07 Å) (167 to 173° apart), 2 Ca at 2.57 to 2.94 Å and 2 Sr at 2.54 to 2.84 Å", "O4 and O20": "2 Co (1 at 1.79 to 1.80 and 1 at 2.03 to 2.04 Å) (168 to 169° apart), 2 Sr (1 at 2.54 and 1 at 2.90 to 2.91 Å) and 2 Ca at 2.53 to 2.74 Å", "O5, O6 and O19": "1 Fe at 1.88 to 1.90 Å, 1 Co at 1.96 to 2.01 Å (Fe–O–Co 158 to 161°), 1 Ca at 2.38 to 2.39 Å and 2 Sr at 2.62 to 2.75 Å", "O8 and O17": "1 Fe at 1.85 to 1.90 Å, 1 Co at 1.97 to 2.00 Å (Fe–O–Co 160 to 169°), 2 Ca at 2.40 to 2.75 Å and 2 Sr (1 at 2.60 to 2.76 and 1 at 2.92 to 3.10 Å)", "O9 and O15": "1 Fe at 1.86 to 1.87 Å, 1 Co at 2.01 Å (Fe–O–Co 165 to 166°), 2 Sr at 2.48 to 2.63 Å and 2 Ca at 2.64 to 2.93 Å", "O11": "1 Co at 1.78 Å, 1 Fe at 2.01 Å (Co–O–Fe 166°), 1 Sr at 2.55 Å and 3 Ca (1 at 2.68, 1 at 2.82 and 1 at 2.89 Å)", "O12": "2 Co at 1.92 Å (158° apart), 3 Ca (1 at 2.33, 1 at 2.44 and 1 at 2.92 Å) and 1 Sr at 3.06 Å", "O13": "2 Fe at 1.91 and 1.92 Å (157° apart), 2 Ca at 2.37 and 2.80 Å and 1 Sr at 2.61 Å", "O14": "2 Co at 1.80 and 1.98 Å (168° apart), 3 Ca (1 at 2.53, 1 at 2.57 and 1 at 2.83 Å) and 1 Sr at 2.92 Å", "O16": "2 Fe at 1.92 and 1.94 Å (162° apart), 2 Ca at 2.40 and 2.61 Å and 1 Sr at 2.75 Å", "O21": "1 Fe at 1.85 Å, 1 Co at 2.00 Å (Fe–O–Co 169°), 2 Ca at 2.49 and 2.82 Å and 2 Sr at 2.63 and 2.83 Å", "O22": "2 Fe at 1.92 and 1.94 Å (159° apart), 1 Ca at 2.39 Å and 2 Sr at 2.70 and 2.71 Å", "O24": "2 Fe at 1.93 and 1.95 Å (163° apart), 3 Sr (1 at 2.47, 1 at 2.60 and 1 at 3.00 Å) and 1 Ca at 2.77 Å"}, "shortest_distances_of_other_pairs_Å": {"Ca–Co": 3.15, "Sr–Fe": 3.21, "Ca–Fe": 3.22, "Sr–Co": 3.23, "Ca–Ca": 3.73, "Sr–Ca": 3.75, "Fe–Fe": 3.76, "Co–Co": 3.76, "Sr–Sr": 3.76, "Co–Fe": 3.76}, "lowest_mixture_of_other_formulas": [{"formula": "CaCo2O4", "space_group": "Pmmn", "share_of_atoms": 0.438, "formation_energy_eV_per_atom": -1.879, "structure_is_from": "the Materials Project"}, {"formula": "SrFeO3", "space_group": "Pm-3m", "share_of_atoms": 0.375, "formation_energy_eV_per_atom": -2.236, "structure_is_from": "the Materials Project"}, {"formula": "CaO2", "space_group": "C2/c", "share_of_atoms": 0.113, "formation_energy_eV_per_atom": -2.259, "structure_is_from": "OQMD"}, {"formula": "SrO2", "space_group": "C2/c", "share_of_atoms": 0.075, "formation_energy_eV_per_atom": -2.196, "structure_is_from": "OQMD"}], "energy_above_that_mixture_meV_per_atom": 73, "lower_form_from_a_second_start": {"space_group": "P1", "cell": {"a": 7.617, "b": 7.617, "c": 7.63, "alpha": 89.87, "beta": 90.16, "gamma": 90.08}, "sites": [["Sr", "1a", 0, 0, 0], ["Sr", "1a", 0.0015, 0.4979, -0.0031], ["Sr", "1a", 0.002, 0.5082, 0.496], ["Sr", "1a", 0.5009, 1.0199, 0.4887], ["Ca", "1a", 0.5016, 0.0116, -0.0098], ["Ca", "1a", 0.5021, 0.5118, -0.0132], ["Ca", "1a", 0.5035, 0.5264, 0.4714], ["Ca", "1a", 1, -0.0028, 0.4961], ["Co", "1a", 0.2536, 0.7604, 0.2418], ["Co", "1a", 0.2534, 0.2585, 0.7421], ["Co", "1a", 0.2536, 0.7584, 0.7428], ["Co", "1a", 0.7485, 0.2592, 0.7409], ["Co", "1a", 0.7493, 0.7588, 0.7417], ["Fe", "1a", 0.2536, 0.2592, 0.2431], ["Fe", "1a", 0.7495, 0.7606, 0.2413], ["Fe", "1a", 0.7492, 0.2591, 0.2423], ["O", "1a", 0.0204, 0.2537, 0.7153], ["O", "1a", -0.0064, 0.7347, 0.2243], ["O", "1a", 0.242, 0.7372, 0.4769], ["O", "1a", 0.2509, -0.0098, 0.722], ["O", "1a", 0.22, 1.0177, 0.2771], ["O", "1a", 0.288, 0.2943, 0.4867], ["O", "1a", 0.2736, 0.7857, 1.0079], ["O", "1a", 0.2872, 0.503, 0.2138], ["O", "1a", 0.2281, 0.2342, 0.9993], ["O", "1a", 0.2541, 0.5264, 0.7657], ["O", "1a", 0.5088, 0.7862, 0.2603], ["O", "1a", 0.485, 0.254, 0.7749], ["O", "1a", 0.5013, 0.2241, 0.2117], ["O", "1a", 0.5151, 0.7535, 0.7249], ["O", "1a", 0.7701, 0.2341, -0.0013], ["O", "1a", 0.7171, 0.5088, 0.2143], ["O", "1a", 0.7248, 0.7871, -0.0027], ["O", "1a", 0.7488, 0.4914, 0.7657], ["O", "1a", 0.7178, 0.2918, 0.4847], ["O", "1a", 0.7528, 0.0266, 0.7179], ["O", "1a", 0.7652, 0.7367, 0.4853], ["O", "1a", 0.7815, 1.0114, 0.2738], ["O", "1a", 0.9858, 0.7597, 0.7539], ["O", "1a", 1.0008, 0.2845, 0.2648]]}}, "structure": {"cell": {"a": 7.595, "b": 7.602, "c": 7.672, "alpha": 89.85, "beta": 90.08, "gamma": 90.21}, "sites": [["Sr", "1a", 0, 0, 0], ["Sr", "1a", 0.0016, 0.4947, 0.0065], ["Sr", "1a", -0.0003, 0.4994, 0.5112], ["Sr", "1a", 0.4987, 1.011, 0.4915], ["Ca", "1a", 0.5026, 0.0152, -0.0197], ["Ca", "1a", 0.5002, 0.5051, -0.0064], ["Ca", "1a", 0.5011, 0.5101, 0.4915], ["Ca", "1a", 0.9987, 0.0021, 0.5046], ["Co", "1a", 0.2508, 0.7556, 0.2487], ["Co", "1a", 0.2527, 0.254, 0.7488], ["Co", "1a", 0.253, 0.7528, 0.7485], ["Co", "1a", 0.7479, 0.2543, 0.7487], ["Co", "1a", 0.7482, 0.7532, 0.7483], ["Fe", "1a", 0.2528, 0.2536, 0.2497], ["Fe", "1a", 0.7463, 0.7547, 0.2481], ["Fe", "1a", 0.7477, 0.2533, 0.2493], ["O", "1a", -0.0001, 0.2261, 0.7125], ["O", "1a", 0.0153, 0.7272, 0.2466], ["O", "1a", 0.2537, 0.7383, 0.5172], ["O", "1a", 0.2735, 0.0196, 0.7362], ["O", "1a", 0.2143, 1.009, 0.2805], ["O", "1a", 0.2861, 0.2809, 0.4918], ["O", "1a", 0.2567, 0.7684, 0.9792], ["O", "1a", 0.2898, 0.5002, 0.2271], ["O", "1a", 0.2275, 0.2343, 1.0084], ["O", "1a", 0.2321, 0.4872, 0.7664], ["O", "1a", 0.4838, 0.7858, 0.2456], ["O", "1a", 0.5006, 0.2748, 0.7929], ["O", "1a", 0.5006, 0.2142, 0.2175], ["O", "1a", 0.5128, 0.7268, 0.7476], ["O", "1a", 0.7728, 0.2333, 0.0085], ["O", "1a", 0.7142, 0.5051, 0.2246], ["O", "1a", 0.7407, 0.7767, 0.0075], ["O", "1a", 0.7701, 0.4868, 0.7671], ["O", "1a", 0.7146, 0.2806, 0.4907], ["O", "1a", 0.7256, 0.0194, 0.7353], ["O", "1a", 0.744, 0.731, 0.4884], ["O", "1a", 0.7816, 1.0028, 0.2789], ["O", "1a", 0.9863, 0.7738, 0.7438], ["O", "1a", 0.9992, 0.2819, 0.2731]], "relaxed_in": "r²SCAN+U (U = 2.3 eV on Co and 2.5 eV on Fe)", "before_relaxation": {"source": "a calculated one from the Materials Project", "space_group": "P1", "cell": {"a": 7.705, "b": 7.716, "c": 7.752, "alpha": 90.01, "beta": 90.02, "gamma": 90.06}, "sites": [["Sr", "1a", 0, 0, 0], ["Sr", "1a", 0.0001, 0.4917, 0.0001], ["Sr", "1a", 0, 0.4922, 0.5043], ["Sr", "1a", 0.4998, 0.9999, 0.5042], ["Ca", "1a", 0.5015, 0.0073, 0.0009], ["Ca", "1a", 0.5015, 0.4853, 0.0004], ["Ca", "1a", 0.5016, 0.4864, 0.504], ["Ca", "1a", 0.9983, 0.0065, 0.5048], ["Co", "1a", 0.2512, 0.7461, 0.2524], ["Co", "1a", 0.2516, 0.2459, 0.7522], ["Co", "1a", 0.2526, 0.7459, 0.7524], ["Co", "1a", 0.7485, 0.2459, 0.7522], ["Co", "1a", 0.7481, 0.746, 0.7523], ["Fe", "1a", 0.2508, 0.246, 0.2525], ["Fe", "1a", 0.7479, 0.7461, 0.2522], ["Fe", "1a", 0.7489, 0.246, 0.2524], ["O", "1a", 0.0009, 0.2423, 0.7453], ["O", "1a", 0.0166, 0.7472, 0.2539], ["O", "1a", 0.2513, 0.7458, 0.5215], ["O", "1a", 0.2518, 0.0062, 0.7526], ["O", "1a", 0.2519, 0.9956, 0.2518], ["O", "1a", 0.2532, 0.2465, 0.5055], ["O", "1a", 0.2544, 0.7459, 0.9832], ["O", "1a", 0.2547, 0.4966, 0.2524], ["O", "1a", 0.2564, 0.2462, 0.9994], ["O", "1a", 0.256, 0.4857, 0.7523], ["O", "1a", 0.4833, 0.7454, 0.2511], ["O", "1a", 0.4994, 0.2481, 0.76], ["O", "1a", 0.5006, 0.248, 0.2509], ["O", "1a", 0.5148, 0.7428, 0.7526], ["O", "1a", 0.7427, 0.2462, 0.0021], ["O", "1a", 0.7442, 0.4975, 0.2523], ["O", "1a", 0.7443, 0.7458, 0.0055], ["O", "1a", 0.7461, 0.481, 0.7524], ["O", "1a", 0.7467, 0.2464, 0.5028], ["O", "1a", 0.7477, 0.0107, 0.7528], ["O", "1a", 0.7477, 0.7454, 0.499], ["O", "1a", 0.7483, 0.9945, 0.2521], ["O", "1a", 0.9841, 0.749, 0.751], ["O", "1a", 0.9991, 0.2436, 0.2544]]}}, "notes_on_the_results": {"notes": ["Through its 12 O, each Sr shares faces with 0 to 4 Sr, 2 to 5 Ca, 5 Co and 3 Fe, an edge with 0 to 1 Ca, and corners with 0 to 8 Sr and 4 to 12 Ca. Through its 10 to 12 O, each Ca shares faces with 2 to 5 Sr, 0 to 4 Ca, 3 to 5 Co and 0 to 3 Fe, edges with 0 to 1 Sr, 0 to 2 Co and 0 to 3 Fe, and corners with 4 to 12 Sr and 0 to 5 Ca. Through its 6 O, each Co shares faces with 4 Sr and 3 to 4 Ca, an edge with 0 to 1 Ca, and corners with 2 to 6 Co (Co–O–Co 158 to 173°) and 0 to 4 Fe. Through its 6 O, Fe1 shares faces with 4 Sr and 1 Ca, edges with 3 Ca, and corners with 4 Co and 2 Fe (Fe–O–Fe 157 to 163°). Through its 6 O, Fe2 shares faces with 4 Sr and 3 Ca, an edge with 1 Ca, and corners with 4 Co and 2 Fe (Fe–O–Fe 159 to 162°). Through its 6 O, Fe3 shares faces with 4 Sr and 1 Ca, edges with 3 Ca, and corners with 2 Co and 4 Fe (Fe–O–Fe 157 to 163°).", "Started from a learned potential's guess instead, DFT relaxes the crystal into another form, with space group P1 and 11.07 Å³ per atom, which is 4 meV per atom lower. That form is ferromagnetic, with moments of up to 3.31 μB within atomic spheres.", "Neighbours in that form: Sr1, Sr2 and Sr3 have 12 O at 2.46 to 3.06 Å [SrO₁₂ cuboctahedron]. Sr4 has 12 O at 2.49 to 2.95 Å [distorted SrO₁₂ cuboctahedron]. Ca1 and Ca4 have 10 O at 2.34 to 2.88 Å [more O from 3.03 Å]. Ca2 has 12 O at 2.38 to 2.97 Å [distorted CaO₁₂ cuboctahedron]. Ca3 has 12 O (8 at 2.41 to 2.60 and 4 at 2.93 to 3.11 Å) [distorted CaO₁₂ cuboctahedron]. Co1, Co2, Co4 and Co5 have 6 O at 1.78 to 2.08 Å [CoO₆ octahedron, uneven bonds, angles 87 to 94°]. Co3 has 6 O (2 at 1.77 to 1.78 and 4 at 2.00 to 2.04 Å, the nearest two 179° apart) [CoO₆ octahedron, uneven bonds]. Fe1, Fe2 and Fe3 have 6 O at 1.85 to 1.95 Å [FeO₆ octahedron]. O1 and O23 have 2 Co (1 at 1.79 to 1.80 and 1 at 2.04 to 2.08 Å) (168 to 175° apart), 3 Sr at 2.56 to 2.91 Å and 1 Ca at 2.58 to 2.67 Å. O2 has 1 Fe at 1.87 Å, 1 Co at 1.99 Å (Fe–O–Co 166°), 3 Sr (1 at 2.51, 1 at 2.65 and 1 at 2.69 Å) and 1 Ca at 2.88 Å. O3 and O7 have 2 Co (1 at 1.80 and 1 at 2.04 Å) (165 to 169° apart), 2 Sr (1 at 2.53 to 2.65 and 1 at 2.92 to 3.02 Å) and 2 Ca at 2.45 to 2.72 Å. O4 and O20 have 2 Co (1 at 1.77 to 1.78 and 1 at 2.05 Å) (169 to 171° apart), 2 Ca at 2.54 to 2.83 Å and 2 Sr at 2.59 to 2.86 Å. O5, O6 and O19 have 1 Fe at 1.87 to 1.90 Å, 1 Co at 1.98 to 2.00 Å (Fe–O–Co 158 to 160°), 1 Ca at 2.37 to 2.42 Å and 2 Sr at 2.65 to 2.72 Å. O8, O17 and O21 have 1 Fe at 1.87 to 1.89 Å, 1 Co at 1.97 to 1.99 Å (Fe–O–Co 160 to 167°), 2 Ca at 2.39 to 2.70 Å and 2 Sr (1 at 2.51 to 2.73 and 1 at 2.95 to 3.06 Å). O9 and O15 have 1 Fe at 1.88 Å, 1 Co at 1.98 Å (Fe–O–Co 164 to 165°), 2 Sr at 2.49 to 2.67 Å and 2 Ca at 2.65 to 2.97 Å. O10 and O18 have 2 Co (1 at 1.78 and 1 at 2.04 to 2.05 Å) (169° apart), 2 Ca (1 at 2.53 and 1 at 2.93 to 2.95 Å) and 2 Sr at 2.61 to 2.83 Å. O11 has 1 Fe at 1.85 Å, 1 Co at 1.96 Å (Fe–O–Co 165°), 1 Sr at 2.49 Å and 3 Ca (1 at 2.55, 1 at 2.68 and 1 at 2.96 Å). O12 has 2 Co at 1.78 and 2.02 Å (164° apart), 3 Ca (1 at 2.47, 1 at 2.55 and 1 at 3.11 Å) and 1 Sr at 2.83 Å. O13 has 2 Fe at 1.92 Å (159° apart), 2 Ca at 2.34 and 2.78 Å and 1 Sr at 2.62 Å. O14 has 2 Co at 1.79 and 2.00 Å (172° apart), 3 Ca (1 at 2.60, 1 at 2.72 and 1 at 2.83 Å) and 1 Sr at 2.71 Å. O16 has 2 Fe at 1.93 and 1.95 Å (161° apart), 2 Ca at 2.38 and 2.56 Å and 1 Sr at 2.73 Å. O22 has 2 Fe at 1.92 and 1.94 Å (159° apart), 1 Ca at 2.38 Å and 2 Sr at 2.68 and 2.70 Å. O24 has 2 Fe at 1.93 and 1.94 Å (165° apart), 3 Sr (1 at 2.46, 1 at 2.61 and 1 at 2.97 Å) and 1 Ca at 2.81 Å. The shortest Ca–Fe distance is 3.13 Å, Ca–Co 3.14 Å, Sr–Fe 3.22 Å, Sr–Co 3.23 Å, Ca–Ca 3.70 Å, Sr–Ca 3.73 Å, Co–Co 3.77 Å, Fe–Fe 3.77 Å, Co–Fe 3.78 Å and Sr–Sr 3.79 Å.", "The other values and the later notes are of the crystal, and not of that form.", "The SrO₂ in the mixture lies 9 meV per atom below a measured form, which is in space group I4/mmm (COD 1010114).", "No other structure of this formula was found to lie lower.", "Occupations of the d shells' natural orbitals, out of 1 for each spin, with U = 2.3 eV on Co and 2.5 eV on Fe: Co1, majority 1.00 × 3, 0.95, 0.83 and minority 0.99, 0.40, 0.33, 0.25, 0.20; Co2, majority 1.00 × 3, 0.90, 0.78 and minority 0.99, 0.43, 0.32, 0.27, 0.26; Co3, majority 1.00 × 3, 0.96, 0.83 and minority 0.98, 0.39, 0.31, 0.30, 0.19; Co4, majority 1.00 × 3, 0.90, 0.78 and minority 0.99, 0.44, 0.30, 0.29, 0.26. Other sites are left out.", "The electrons with a U may settle in several states, and this is the lowest that a search found in this cell.", "The crystal comes out as a metal with its U, which suits insulators: a U favours moments, and an order of charges or orbitals that would open a gap can be missed."]}, "run_times": {"relaxation_and_ground_state": ["The learned potential PET-OMat, first guess at the structure, which DFT may not use (40 atoms): 22 s on 4 vCPUs (AMD EPYC).", "r²SCAN+U single point, 95 runs: from 19 s (40 atoms, 16 k-points, spin-polarised, light settings) to 10 min (80 atoms, 120 k-points, spin-polarised) on 16 vCPUs, summing to 2.1 h.", "r²SCAN+U search for the lowest filling of the orbitals, 4 runs (40 atoms, 8 k-points, spin-polarised, light settings): 35 s to 7.9 min each on 16 vCPUs (AMD EPYC), summing to 17 min.", "r²SCAN+U relaxation, 6 runs (spin-polarised): from 2.7 min (40 atoms, 36 k-points, 10 steps) to 11 min (80 atoms, 50 k-points, 11 steps) on 16 vCPUs (AMD EPYC), summing to 47 min.", "r²SCAN+U single point, 24 runs (spin-polarised): from 55 s (40 atoms, 16 k-points, light settings) to 40 min (40 atoms, 200 k-points) on 16 vCPUs (AMD EPYC), summing to 3.2 h.", "r²SCAN+U single point, 15 runs (80 atoms, spin-polarised): from 10 min (24 k-points, light settings) to 63 min (100 k-points) on 32 vCPUs, summing to 5.1 h.", "r²SCAN+U single point with band energies, 2 runs (40 atoms, 240 k-points, spin-polarised): 4.2 min (bands at 7 k-points) and 9.5 min (bands at 220 k-points) on 16 vCPUs (AMD EPYC).", "Together these used 269 vCPU-hours."]}}